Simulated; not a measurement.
{"formula": "La4Rh3Ge", "space_group": "Pmm2", "property": "electric field gradients and quadrupole couplings", "method": {"name": "r²SCAN", "program": "dft", "known_error": "In our tests on 74 crystals, 83 quadrupole couplings of various elements lay typically 10% from the measured ones, and within 25% four times in five, though small ones can be far off."}, "notes": ["The gradients are for atoms at rest. Vzz is the tensor's principal value of largest size. A coupling is the size of eQVzz/h, for the isotope's tabulated quadrupole moment Q (Stone, IAEA, INDC(NDS)-0833, 2021). A site's number counts its element's sites in the structure's order."], "caution": "Some of these results are doubtful; see the notes after them.", "values": {"sites": {"La1": {"Vzz_1e21_V_per_m2": 15.6, "asymmetry": 0.3, "Vzz_axis": "along c (towards a neighbouring Rh)", "isotope": "139La", "quadrupole_coupling_size_MHz": 77.9, "highest_NQR_line_MHz": 16.5}, "La2": {"Vzz_1e21_V_per_m2": -11.3, "asymmetry": 0.35, "Vzz_axis": "along a", "isotope": "139La", "quadrupole_coupling_size_MHz": 56.4, "highest_NQR_line_MHz": 11.9}, "La3": {"Vzz_1e21_V_per_m2": -9.71, "asymmetry": 0.76, "Vzz_axis": "along a", "isotope": "139La", "quadrupole_coupling_size_MHz": 48.4, "highest_NQR_line_MHz": 9.73}, "La4": {"Vzz_1e21_V_per_m2": -6.44, "asymmetry": 0.2, "Vzz_axis": "along a", "isotope": "139La", "quadrupole_coupling_size_MHz": 32.1, "highest_NQR_line_MHz": 6.84}, "Rh1": {"Vzz_1e21_V_per_m2": -7.3, "asymmetry": 0.45}, "Rh2": {"Vzz_1e21_V_per_m2": -8.67, "asymmetry": 0.04}, "Rh3": {"Vzz_1e21_V_per_m2": -13.7, "asymmetry": 0.09}, "Ge": {"Vzz_1e21_V_per_m2": -5.23, "asymmetry": 0.21, "isotope": "73Ge", "quadrupole_coupling_size_MHz": 24.8, "highest_NQR_line_MHz": 4.11}}}, "structure": {"cell": {"a": 4.289, "b": 4.426, "c": 10.335}, "sites": [["La", "1a", 0, 0, 0], ["La", "1b", 0, 0.5, 0.2978], ["La", "1c", 0.5, 0, 0.4963], ["La", "1d", 0.5, 0.5, 0.7766], ["Rh", "1a", 0, 0, 0.7419], ["Rh", "1b", 0, 0.5, 0.5548], ["Rh", "1c", 0.5, 0, 0.2238], ["Ge", "1d", 0.5, 0.5, 0.0843]], "relaxed_in": "r²SCAN", "starting_structure": "a calculated one from the Alexandria database"}, "ground_state": {"method": "r²SCAN", "program": "dft", "energy_above_hull_meV_per_atom": 64, "magnetic_order": "none"}, "notes_on_the_results": {"notes": ["At Rh1, Rh2, Rh3 and Ge, a coarser mesh of k-points may change the gradient by up to a quarter, or by 0.04 × 10²¹ V/m² where it is small."]}, "run_times": {"this_property": ["r²SCAN single point with electric field gradients, 2 runs (8 atoms): 23 s (960 k-points) and 37 s (2,028 k-points) on 16 vCPUs (AMD EPYC)."]}}